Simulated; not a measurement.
{"formula": "Ag3UI2Cl6", "space_group": "C2/m", "property": "magnetic ordering temperature, exchange couplings and magnons", "method": {"name": "r²SCAN+U (U = 1 eV on uranium) fit to collinear orders' energies, with a classical Monte Carlo", "program": "The DFT code and UppASD 6.0.2", "known_error": "Our tests had too few crystals with such spins to give its error."}, "notes": ["These values belong to the calculated collinear order, which may well not be the real one, and another order would have others.", "The couplings are from the energies of collinear orders, with the relaxed crystal held. 10 runs were made, in cells of up to 24 atoms. The k-meshes have 30 to 36 points.", "The remaining notes are on the crystal's structure and ground state.", "The ground state's moments on uranium are the spins alone, without the orbital moments that spin–orbit coupling brings. The real moments on uranium, and their order, may be quite different, or they may vanish.", "In our tests on UO₂, CeO₂ and CeF₃, the gap in r²SCAN+U was about 1 to 3 eV too narrow (against the measured gaps in Chen and Kaltsoyannis, J. Phys. Chem. C 126, 11426, 2022; Lukens et al., Chemical Science, 2023; and Itoh et al., Journal of Luminescence, 2009).", "With spin–orbit coupling a gap in r²SCAN+U is usually too narrow, so it needn't be nearer the real one than the gap without.", "r²SCAN+U can choose the wrong magnetic order, or give one to a crystal that really has none."], "caution": "Some of these results are doubtful; see the notes after them.", "structure": {"cell": {"a": 14.905, "b": 8.053, "c": 6.14, "beta": 97}, "sites": [["Ag", "2a", 0, 0, 0], ["Ag", "4f", 0.25, 0.25, 0.5], ["U", "2d", 0, 0.5, 0.5], ["I", "4i", 0.1754, 0, 0.2259], ["Cl", "4i", 0.3701, 0, 0.7344], ["Cl", "8j", 0.0773, 0.273, 0.742]], "relaxed_in": "r²SCAN+U (U = 1 eV on uranium)", "starting_structure": "a calculated one from the Alexandria database"}, "values": {"curie_temperature_K": null}, "ground_state": {"method": "r²SCAN+U", "program": "dft", "energy_above_hull_meV_per_atom": 33, "magnetic_order": "ferromagnetic", "kind_of_order_is_decided_in_this_method": false}, "notes_on_the_results": {"notes": ["The fit is too poor for any of the figures below to be given as a value. Such a misfit comes from couplings of more than two spins, from orbitals that are filled differently in different orders, or from longer couplings than could be fitted.", "They are fitted to E = −Σ J e·e over pairs of unit vectors, so a positive J favours parallel spins. There are 3 couplings, out to 8.5 Å, which take in those of longer bonds. Of the couplings, 2 are too small to tell from none, and taken as none. The fit misses the energies by 0.08 meV per spin, where those energies span 0.16 meV per spin. The spins are U 1.0 μB, by the orders' net moments. Spin–orbit coupling is left out, and the functional describes the f moments of U badly, so what follows may be far from the truth.", "No coupling reaches 0.01 meV, so its spins are as good as free, and there are no values.", "The remaining notes are on the crystal's structure and ground state.", "The magnetic order is undecided, since the lowest states are too close to rank with confidence."]}, "run_times": {"this_property": ["r²SCAN+U single point, 10 runs (24 atoms, spin-polarised): from 56 s (30 k-points) to 2.4 min (36 k-points) on 16 vCPUs, summing to 15 min."]}}